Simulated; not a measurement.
{"formula": "PSe2", "space_group": "C2/m", "property": "spin–orbit splittings at the band edges", "method": {"name": "r²SCAN with spin–orbit coupling", "program": "dft", "known_error": "In our tests on 11 semiconductors with no atom heavier than tellurium, r²SCAN's split-off energies were typically 5% under the measured ones (in Carrier and Wei, arXiv:cond-mat/0403409), while its gaps are usually too narrow, and its spin splittings have had only one test against measurement (Sakano et al., arXiv:1205.3005)."}, "notes": ["The bands, and so the gap, were made self-consistent with spin–orbit coupling, with no atom moved.", "The crystal has an inversion, which with time reversal keeps every level twofold, so no band's spins are split.", "Coordinates of k are in the reciprocal axes of the conventional cell."], "caution": "The crystal's structure or ground state is in some doubt; see the notes after the results.", "structure": {"cell": {"a": 15.196, "b": 3.729, "c": 11.907, "beta": 123.01}, "sites": [["P", "4i", 0.1346, 0, 0.4491], ["P", "4i", 0.178, 0, 0.0494], ["Se", "4i", 0.1757, 0, 0.8572], ["Se", "4i", 0.2959, 0, 0.6433], ["Se", "4i", 0.4072, 0, 0.4336], ["Se", "4i", 0.467, 0, 0.0702]], "relaxed_in": "r²SCAN+rVV10", "starting_structure": "a guess, made by putting other elements into another crystal's structure, and relaxing or resizing it with learned potentials"}, "values": {"r²SCAN_gap_without_the_coupling_eV": 0.56, "r²SCAN_gap_with_the_coupling_eV": 0.56, "valence_top_at": "near k = (1, 0.22, 0)", "conduction_bottom_at": "near k = (0.5, 0, −0.42)", "valence_spin_splitting_meV": 0, "valence_spin_splitting_coefficient_α_eV_Å": 0, "conduction_spin_splitting_meV": 0, "conduction_spin_splitting_coefficient_α_eV_Å": 0}, "ground_state": {"method": "r²SCAN+rVV10", "program": "dft", "energy_above_hull_meV_per_atom": 117, "magnetic_order": "none"}, "notes_on_the_results": {"notes": ["Without the coupling, neither edge is a threefold level that lies clear of the other bands, so no split-off energy is given.", "The remaining notes are on the crystal's structure and ground state.", "At its size, the gap in r²SCAN+rVV10 is typically 20 to 40% too narrow, by our tests, and can be under half the real one."]}, "run_times": {"this_property": ["r²SCAN single point, 2 runs (12 atoms): 9 s (36 k-points) and 22 s (144 k-points) on 4 vCPUs (AMD EPYC).", "r²SCAN single point with band energies, 2 runs (12 atoms, 80 k-points): 8 s (bands at 40 k-points) and 15 s (bands at 148 k-points) on 16 vCPUs (AMD EPYC).", "r²SCAN single point with band energies, 2 runs (12 atoms, 80 k-points, bands at 15 k-points): 17 to 20 s each on 4 vCPUs (AMD EPYC).", "r²SCAN+SOC single point with band energies (12 atoms, 54 k-points, with a search for the band edges over many further k-points): 16 s on 16 vCPUs (AMD EPYC).", "Together these used 15 vCPU-minutes."]}}